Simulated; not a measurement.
{"formula": "AgInTe2", "space_group": "I-42d", "property": "the gap and the moments in a hybrid functional", "method": {"name": "a hybrid functional, starting from the crystal as relaxed in r²SCAN+rVV10", "program": "dft", "settings": {"hybrid": "r2SCAN0"}, "run_in": "r²SCAN0", "as_run": ["The DFT code calculated the crystal as relaxed in r²SCAN+rVV10, with no atom moved, in r²SCAN0, which has 25% exact exchange at every range, with the rest of exchange and correlation from r²SCAN."], "in_general": "Bands and any moments are made self-consistent in the hybrid from the ground state's magnetic order, with atoms held and without spin–orbit coupling. The less a crystal screens, the more exact exchange it needs. In our tests against 125 nonmagnetic solids' measured gaps, HSE06 was mostly nearer where PBE0 gave under 5 eV, which averaged 0.5 too wide. PBE0 was nearer above. Beyond 6.5 eV both fell short. The DFT code gives the levels and the moments, and our own scripts find the band edges among them.", "caveats": ["Spin–orbit coupling, which is left out, may narrow this gap. In our tests on 257 tellurides, pooled over methods from PBE and r²SCAN to hybrids and G₀W₀, it took 0.2 eV off the gap in the median, and up to 0.6."]}, "notes": ["The DFT code calculated the crystal as relaxed in r²SCAN+rVV10, with no atom moved, in r²SCAN0, which has 25% exact exchange at every range, with the rest of exchange and correlation from r²SCAN."], "values": {"band_gap_by_r²SCAN0_in_eV": 1.83}, "structure": {"cell": {"a": 6.481, "c": 12.74}, "sites": [["Ag", "4a", 0, 0, 0], ["In", "4b", 0, 0, 0.5], ["Te", "8d", 0.2459, 0.25, 0.125]], "relaxed_in": "r²SCAN+rVV10", "starting_structure": "a measured one from the Crystallography Open Database"}, "notes_on_the_results": {"notes": ["Band gap (r²SCAN0): 1.83 eV, direct, at Γ. Spin–orbit coupling, which is left out, may narrow this gap. In our tests on 257 tellurides, pooled over methods from PBE and r²SCAN to hybrids and G₀W₀, it took 0.2 eV off the gap in the median, and up to 0.6. r²SCAN+rVV10's own gap is 0.56 eV, and direct."]}, "run_times": {"this_calculation": ["r²SCAN0 single point (8 atoms, 75 k-points): 32 s on 16 vCPUs (AMD EPYC)."]}}